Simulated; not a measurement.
{"formula": "Ca2Rh3Ga5", "space_group": "Ibam", "property": "orbital make-up of the electronic states", "method": {"name": "r²SCAN, with Löwdin's projections of the states", "program": "our DFT code", "known_error": "In our tests on 61 crystals, our DFT code and VASP agreed within 0.05 eV on a centre and 1 point on a share nine times in ten, but another choice of orbitals often changes a share by 10 to 60% of itself, and typically moves a centre by 0.1 eV, or by 0.3 for an early metal's d and 0.7 for a metal's p."}, "notes": ["Our DFT code projects the states on free atoms' orbitals, made orthogonal by Löwdin's method, and our own script averages over energy, so counts and shares are approximate.", "A shell's centre is the mean energy of the middle 80% of its filled states, over all its element's atoms, and its marks are the means around their 10% and 90% points. Its count includes its share of the bonds, so a formally empty shell has one too.", "Energies are from the Fermi level, and states are counted down to −12 eV, or −17 for Ga 4s and Ga 4p. A shell may have gaps between its marks, so its centre is a mean and needn't be a level. Weight in a distant band can pull a mark far out, and the centre too.", "Densities of states are of both spins, and are converged to about 5%, except beside narrow peaks and in dips. Those at the Fermi level are averaged over about 0.1 eV, so beside a steep edge they take in its tail.", "The rest of the states lies in shells that aren't named, such as most elements' outer s, or in no orbital, as between the atoms. Most metals' empty p shells aren't projected on, so their neighbours' counts and shares take in part of that weight.", "The empty d shell of Ca is projected on for the shares, and not for the counts.", "The d shell of Ca is wide enough to take in part of the neighbours' states, so its weight at the Fermi level can be too high."], "values": {"filled_shells": {"Rh 4d": {"electrons_per_atom": 8.5, "centre_eV": -2.42, "lower_mark_eV": -4.1, "upper_mark_eV": -1.0}, "Ga 4s": {"electrons_per_atom": 1.2, "centre_eV": -6.37, "lower_mark_eV": -8.9, "upper_mark_eV": -2.1}, "Ga 4p": {"electrons_per_atom": 2.2, "centre_eV": -2.92, "lower_mark_eV": -6.9, "upper_mark_eV": -0.4}}, "states_at_the_fermi_level_per_eV_per_atom": 0.53, "mean_states_per_eV_per_atom_in_ranges_from_the_fermi_level": {"−1.5 to 0 eV": 0.6, "−0.3 to 0 eV": 0.6, "0 to 0.3 eV": 0.4, "0 to 1.5 eV": 0.38}, "shares_at_the_fermi_level_percent": {"Ga 4p": 46, "Rh 4d": 30, "Ca 3d": 14, "Ga 4s": 5, "the rest": 5}, "states_at_the_fermi_level_per_eV_per_atom_of_its_element": {"Ca 3d": 0.37, "Rh 4d": 0.53, "Ga 4s": 0.049, "Ga 4p": 0.5}}, "structure": {"cell": {"a": 9.752, "b": 12.779, "c": 5.769}, "sites": [["Ca", "8j", 0.2269, 0.356, 0], ["Rh", "4a", 0, 0, 0.25], ["Rh", "8j", 0.081, 0.6476, 0], ["Ga", "4b", 0.5, 0, 0.25], ["Ga", "8g", 0, 0.2034, 0.25], ["Ga", "8j", 0.1793, 0.0862, 0]], "relaxed_in": "r²SCAN", "starting_structure": "a calculated one from the Alexandria database"}, "ground_state": {"method": "r²SCAN", "program": "our DFT code", "energy_above_hull_meV_per_atom": 1, "magnetic_order": "none"}, "notes_on_the_results": {"notes": ["Within 1.5 eV of the Fermi level the density of states, per eV and atom and averaged over about 0.1 eV, is highest (0.94) at −1.20 eV. Within 1.5 eV of the Fermi level it is lowest (0.31) at +0.90 eV."]}, "run_times": {"this_property": ["Our DFT code, r²SCAN single point with density of states, 2 runs (20 atoms, 7×7×7 k-mesh, 13×13×13 k-mesh for the density of states): 2.0 to 3.5 min each on 16 vCPUs.", "Of these, the runs added for the analysis of the shells (methods run: r²SCAN) used 55 vCPU-minutes.", "Of these, the runs added for the analysis of the Fermi level (methods run: r²SCAN) used 32 vCPU-minutes.", "A calculation may also rest on runs that weren't added for it."]}}